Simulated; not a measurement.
{"formula": "Cr3Rh4", "space_group": "C2/m", "property": "magnetocrystalline anisotropy and orbital moments", "method": {"name": "r²SCAN with spin–orbit coupling, in the projected form, by second variation, summed by tetrahedra, without the spins' canting", "program": "dft", "known_error": "On 20 ferromagnetic metals in our tests, given their measured structures and orders, it had the measured easy direction for 16 and the anisotropy constant within a factor of two for 10, but another order can reverse its sign. r²SCAN has no unique form for spins that can tilt. On 60 random magnets with small cells, in the DFT code but with smearing, older PAW data and coarser k-meshes, the spin–orbit part in its multicollinear form, which we trust less, differed from the projected form's by a median of 21%, and had the other sign for 6."}, "notes": ["These values belong to the calculated collinear order, which may well not be the real one, and another order would have others.", "The anisotropy field is 2K/M, the magnetic hardness is √(K/μ₀M²), and the bound on the energy product is for a coercivity as large as that field.", "The anisotropy is for 0 K, and includes the dipolar energy. We haven't tested the orbital moments against measurements.", "The remaining notes are on the crystal's structure and ground state.", "r²SCAN puts the magnetic metals Cr, Fe and Co too low in energy beside many of their compounds, so one that has been made can seem unstable, most of all where that element is among its competing phases.", "r²SCAN can give a metal moments that are too large, or that the real one lacks, and can choose the wrong order.", "r²SCAN's large moments on Cr made several metals' volumes over 5% too large in our tests."], "structure": {"cell": {"a": 8.475, "b": 3.817, "c": 5.984, "beta": 99.41}, "sites": [["Cr", "2a", 0, 0, 0], ["Cr", "4i", 0.2903, 0, 0.8449], ["Rh", "4i", 0.1398, 0, 0.4217], ["Rh", "4i", 0.4203, 0, 0.2747]], "relaxed_in": "r²SCAN", "starting_structure": "a calculated one from the Alexandria database"}, "values": {"anisotropy_constant_MJ_per_m3": 1.97, "anisotropy_energy_meV_per_magnetic_atom": 0.39, "easy_axis": "[1 0 0.15]", "hard_axis": "b", "direction_is_clear_of_the_k_point_error": true, "anisotropy_field_T": 20, "magnetic_hardness_parameter": 6.28, "bound_on_the_energy_product_kJ_per_m3": 12, "spin_magnetisation_T": 0.25, "orbital_moments_μB": {"spins along [1 0 0.15]": {"Cr1": 0.02, "Cr2": 0.014, "Rh1": 0.029, "Rh2": 0.023}, "spins along [0.04 0 1]": {"Cr1": -0.004, "Cr2": 0.008, "Rh1": 0.013, "Rh2": 0.032}}}, "ground_state": {"method": "r²SCAN", "program": "dft", "energy_above_hull_meV_per_atom": 88, "magnetic_order": "ferrimagnetic"}, "notes_on_the_results": {"notes": ["In the calculated order, spins are opposed in all of the Cr1–Cr2 pairs at 2.67 Å and in all at 2.77 Å. An element's sites are numbered as they come in the structure. The real crystal's pattern can be another.", "Spin–orbit coupling is added to the collinear state by second variation. In r²SCAN the spin moments within atomic spheres are Cr1 −2.81, Cr2 2.73, Rh1 −0.18, Rh2 −0.23 μB.", "The easiest direction is [1 0 0.15]. Spins along [0.04 0 1] cost 0.390 meV per magnetic atom more, and along b, the hardest, 0.444. The barrier between the first two is K = 1.97 MJ/m³, to within about 0.05 from the k-points and how they are summed.", "In meV per magnetic atom, the energy along [0.04 0 1] less that along [1 0 0.15] is made of +0.44 from spin–orbit coupling in second variation with smearing, +0.01 from removing the smearing and −0.06 from the dipolar fields between the atoms (without a sample's shape). Half the change in each element's spin–orbit energy is Cr −0.03, Rh +0.46. That splits what two elements cause together equally between them, and would add up to the first part if second order were exact.", "Orbital moments are means over a site's atoms, projected on orthogonalised (Löwdin) atomic orbitals, in second variation, and positive where parallel to the atom's spin.", "The dipolar part is summed over the spin density of the run without spin–orbit coupling. It leaves out each atom's field on itself, taking an atom to be all the points that lie nearest to it.", "In its projected form, r²SCAN sees the spin density only along the direction that is being tested, so a tilt of the spins away from that direction has no exchange field. Symmetry lets the spins cant when they lie along some of these directions. The projected form leaves out the energy of that canting, which can exceed the whole anisotropy, and reverse its sign.", "The finest k-mesh has 3,840 points. The directions' energies are summed on it by tetrahedra, which have no smearing but converge more slowly with the k-mesh. The density, the spin and orbital moments and the elements' shares have a Gaussian smearing of 0.1 eV. The PAW data and the cutoff, of 528 eV, are the defaults of the DFT code."]}, "run_times": {"this_property": ["r²SCAN single point (7 atoms, 480 k-points, spin-polarised): 72 s on 4 vCPUs (Intel Xeon).", "NumPy and SciPy, dipolar sum over the spin density: 6 s on 4 vCPUs (Intel Xeon).", "r²SCAN single point with force-theorem magnetic anisotropy, continued from the converged state (7 atoms, 480 k-points, 3,840-point k-mesh for the non-self-consistent bands, spin-polarised): 11 min on 4 vCPUs (Intel Xeon).", "Together these used 49 vCPU-minutes."]}}